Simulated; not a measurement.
{"formula": "DyRhSn", "space_group": "P-62m", "property": "optical response and colour of a metal", "method": {"name": "r²SCAN", "program": "our DFT code", "known_error": "In our tests on 21 metals, its reflectance near 633 nm missed the measured one by 4 percentage points in the median, but by 19 to 28 in copper, TiN and AuAl₂, and in an earlier test by 38 in VN."}, "notes": ["The spectrum is that of independent particles, without local fields or spin–orbit coupling. The free electrons' damping isn't calculated, but taken as 0.1 eV. The transitions between bands are smeared by 0.1 eV, and their lifetimes, which would smooth peaks and dips, are left out.", "A reflectance is a flat surface's at normal incidence, and the colour is that of its mirror reflection in daylight. They and ε are means over polarisations. The film is free-standing and has that mean ε, and the sunlight is AM1.5G. The sphere is far smaller than the wavelength, and a value for a range is a mean over photon energy. The dip is the lowest clear local minimum from 390 to 750 nm, and its place is only rough.", "The 4f electrons of Dy are held in the core, so every transition from or to them is missing.", "The lowest plasmon is taken as the first energy at which ε₁ rises through zero with an ε₂ under 2, or under 5 if that zero is sharp. The strongest peak of energy loss can lie far higher. Over 8 eV ε₁ often grazes zero, so the plasmon can be many eV wide, and another zero could have counted. Its energy hasn't been tested against measurement.", "The remaining notes are on the crystal's structure and ground state.", "Dy is calculated as trivalent, with its 4f electrons held in the core, so their moment and levels are left out. Its PAW file is pslibrary's, regenerated with an added f projector that was set by agreement with VASP.", "The ground state's values with spin–orbit coupling are our DFT code's without it, plus the changes that VASP finds in r²SCAN, since our DFT code can't add it with our PAW files that hold 4f electrons in the core."], "caution": "The crystal's structure or ground state is in some doubt; see the notes after the results.", "structure": {"cell": {"a": 7.538, "c": 3.799}, "sites": [["Dy", "3f", 0.4059, 0, 0], ["Rh", "1a", 0, 0, 0], ["Rh", "2d", "1/3", "2/3", 0.5], ["Sn", "3g", 0.7381, 0, 0.5]], "relaxed_in": "r²SCAN", "starting_structure": "a calculated one from the Materials Project"}, "values": {"unscreened_plasma_energy_of_free_electrons_eV": 3.39, "least_unscreened_plasma_energy_over_polarisations_eV": 2.77, "polarisation_of_plasmon_and_onset": "along c", "lowest_plasmon_eV": 14.81, "interband_onset_eV": null, "reflectance_percent": {"450 nm": 48, "550 nm": 48, "633 nm": 46, "650 nm": 45}, "permittivity_at_633_nm": {"ε1": 9.8, "ε2": 16}, "dip_in_reflectance": {"wavelength_nm": 700, "reflectance_percent": 44}, "interband_ε2": {"0.5 eV": 36, "0.75 eV": 20, "1 eV": 18, "1.25 eV": 16, "1.5 eV": 19, "2 eV": 17, "3 eV": 15, "5 eV": 9.4}, "colour_CIELAB": {"L*": 75, "a*": -2, "b*": 0, "C*": 2}, "sunlight_absorbed_by_an_opaque_piece_percent": 50, "daylight_through_a_10_nm_film_percent": 24, "width_of_hyperbolic_range_eV": 0.0, "absorption_of_a_small_sphere_in_water_um2_per_um3": {"400 to 700 nm": 12, "700 to 1350 nm": 5.9}, "mean_interband_ε2_from_800_to_2500_nm": 20}, "ground_state": {"method": "r²SCAN", "program": "our DFT code", "energy_above_hull_meV_per_atom": 0, "magnetic_order_without_4f_moments": "none"}, "notes_on_the_results": {"notes": ["The free electrons' plasma energy is 3.39 eV (2.8 across c and 4.4 along c). The plasmon is given for light polarised along c, where the crystal conducts best. That polarisation's ε₁ first rises through zero at 0.71 eV, but with an ε₂ of 33 that is too damped to count as a plasmon. The lowest zero that is sharp, or has little loss, is the plasmon at 14.81 eV.", "Up to 8 eV, the mean ε₂ of the transitions between bands has a local peak of 20 at 2.4 eV. For light polarised along c, the ε₂ of the transitions between bands is already over 1 at 0.3 eV, the lowest energy that is looked at, so no onset is given. A clear window, in which it stays under 1 just above the plasmon, is looked for only where the plasmon lies under 5 eV.", "At 633 nm, depending on the polarisation, it reflects 44% across c and 50% along c, a contrast of 6 points.", "The absorption of a small sphere of it in water has no strong, clear peak between 0.5 and 5 eV, but rises to 57 μm² per μm³ by 5 eV. The sphere's plasmon needs ε₁ near −3.5 and a small ε₂.", "From 3.65 eV to 4.11 eV, ε₁ is negative for one polarisation and positive for another, and that is the widest of several such stretches. But to count as hyperbolic it has to be larger in size than ε₂ in both, and no such range is 0.05 eV wide. Within that stretch it comes nearest at 3.84 eV, where ε is −1.2 + 13i across c and 1.4 + 12i along c.", "The remaining notes are on the crystal's structure and ground state.", "Learned potentials relaxed some other structures of this formula and put them higher, and DFT didn't calculate them, so one may still be lower."]}, "run_times": {"this_property": ["Our DFT code, r²SCAN single point with independent-particle optics (9 atoms, 432 k-points, 84 empty bands): 60 min on 4 vCPUs (AMD EPYC)."]}}